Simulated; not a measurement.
{"formula": "LiPbP3O9", "space_group": "P-1", "property": "relaxed structure and formation energy", "method": {"name": "r²SCAN", "program": "dft", "known_error": "On oxides and halides in our tests, it missed measured formation enthalpies by 0.07 eV per atom and volumes by 1% on average. Its competing phases and elements may have used any of our builds. Put on one zero, their energies agreed within 0.13 meV per atom in nine of ten, but about one magnetic run in fifty ended in another state."}, "notes": ["A learned potential took the relaxation's first steps, and DFT finished it. No distortion of lower symmetry was looked for, except any that an order of spins or orbitals brings, so the crystal may be unstable against one.", "The values with spin–orbit coupling rest on a further run, with no atom moved. All the others leave it out. In our tests on four compounds of Pb, formation energies lay 0.12 eV per atom below measured enthalpies on average without the coupling, and 0.03 below with it.", "The hull is built from a list of measured and predicted phases of these elements, in the same method. Most of those were relaxed by a learned potential and then loosely by DFT, which in a few left the potential's cell as it was.", "Without spin–orbit coupling, which lowers free atoms of Tl, Pb, Bi and Po, the cohesive energy is too high.", "A label such as P1 counts that element's sites, in the structure's order.", "The formation energy is relative to bcc Li, fcc Pb, black P (measured enthalpies usually start from red P or else from white P, which lies higher) and O₂ molecules.", "Our list of phases has no other structure of this formula, so none was compared.", "The gap in r²SCAN is typically 20 to 30% too narrow, by our tests.", "With spin–orbit coupling a gap in r²SCAN is usually too narrow, so it needn't be nearer the real one than the gap without."], "values": {"formation_energy_eV_per_atom": -2.283, "energy_above_hull_meV_per_atom": 1, "cohesive_energy_eV_per_atom": 5.15, "band_gap_eV": 5.24, "gap_is_direct": false, "least_direct_gap_eV": 5.48, "density_g_per_cm3": 4.21, "volume_Å3_per_atom": 12.71, "magnetic_order": "none", "formation_energy_with_spin_orbit_eV_per_atom": -2.256, "band_gap_with_spin_orbit_eV": 4.76, "least_direct_gap_with_spin_orbit_eV": 4.86, "dimensions_of_bonding": 3, "is_polar": false, "nearest_neighbours_Å": {"P–O": 1.48, "Li–O": 1.97, "Pb–O": 2.51}, "neighbours": {"Li": "5 O (4 at 1.97 to 2.15 and 1 at 2.52 Å) [LiO₅ square pyramid]", "Pb": "8 O at 2.51 to 2.74 Å [1 more O at 3.17 Å]", "P1, P2 and P3": "4 O at 1.48 to 1.63 Å", "O1, O2, O5 and O6": "1 P at 1.48 to 1.50 Å, 1 Li at 1.97 to 2.15 Å and 1 Pb at 2.57 to 2.74 Å", "O3, O4 and O9": "2 P at 1.58 to 1.63 Å (125 to 139° apart)", "O7": "1 P at 1.50 Å, 1 Li at 2.52 Å and 2 Pb at 2.62 and 2.72 Å", "O8": "1 P at 1.50 Å and 2 Pb at 2.51 and 2.72 Å"}, "shortest_distances_of_other_pairs_Å": {"Li–Pb": 3.35, "Li–Li": 3.95}, "lowest_mixture_of_other_formulas": [{"formula": "LiPb2P5O15", "space_group": "Pc", "share_of_atoms": 0.821, "formation_energy_eV_per_atom": -2.247, "structure_is_from": "the Materials Project"}, {"formula": "LiPO3", "space_group": "P2/c", "share_of_atoms": 0.179, "formation_energy_eV_per_atom": -2.458}], "energy_above_that_mixture_meV_per_atom": 1}, "measured": ["Measured at an unlisted temperature: a = 6.795 Å, b = 7.245 Å, c = 7.409 Å, α = 83.74°, β = 79.24° and γ = 82.04° (Guitel and Brunel-Laügt, Acta Crystallographica B 33, 2713, 1977; COD 2106326). The relaxed volume is 0.7% larger. In the measured cell, the relaxed fractional coordinates put every atom within 0.06 Å of its measured place.", "Measured: volume 12.63 Å³/atom (diffraction)."], "structure": {"cell": {"a": 6.793, "b": 7.267, "c": 7.432, "alpha": 83.64, "beta": 79.53, "gamma": 82.07}, "sites": [["Li", "2i", 0.04, 0.1739, 0.1724], ["Pb", "2i", 0.4754, 0.7699, 0.8476], ["P", "2i", 0.0857, 0.6132, 0.2163], ["P", "2i", 0.2664, 0.842, 0.4395], ["P", "2i", 0.3489, 0.2808, 0.7719], ["O", "2i", 0.1262, 0.7464, 0.0491], ["O", "2i", 0.1415, 0.4098, 0.2027], ["O", "2i", 0.1494, 0.3517, 0.6924], ["O", "2i", 0.18, 0.6675, 0.3829], ["O", "2i", 0.2047, 0.8498, 0.6417], ["O", "2i", 0.233, 0.0095, 0.3103], ["O", "2i", 0.3243, 0.1138, 0.908], ["O", "2i", 0.4332, 0.4334, 0.8417], ["O", "2i", 0.4922, 0.2255, 0.5839]], "relaxed_in": "r²SCAN", "before_relaxation": {"source": "a measured one from the Crystallography Open Database", "space_group": "P-1", "cell": {"a": 6.795, "b": 7.245, "c": 7.409, "alpha": 83.74, "beta": 79.24, "gamma": 82.04}, "sites": [["Li", "2i", 0.0425, 0.167, 0.1688], ["Pb", "2i", 0.4748, 0.7697, 0.8466], ["P", "2i", 0.085, 0.6145, 0.2193], ["P", "2i", 0.2658, 0.8433, 0.4412], ["P", "2i", 0.3482, 0.2823, 0.7701], ["O", "2i", 0.126, 0.7486, 0.052], ["O", "2i", 0.1423, 0.4112, 0.2044], ["O", "2i", 0.1499, 0.3509, 0.6901], ["O", "2i", 0.1779, 0.669, 0.3867], ["O", "2i", 0.2033, 0.8529, 0.6449], ["O", "2i", 0.2343, 0.0097, 0.3116], ["O", "2i", 0.3233, 0.1161, 0.9073], ["O", "2i", 0.4304, 0.4351, 0.8387], ["O", "2i", 0.4926, 0.2262, 0.5821]]}}, "notes_on_the_results": {"notes": ["Through its 5 O, Li shares a face with 1 Pb, an edge with 1 Pb, and corners with 1 Pb and 5 P. Through its 8 O, Pb shares a face with 1 Li, edges with 1 Li, 2 Pb and 1 P, and corners with 1 Li and 6 P. Through their 4 O, P1 and P2 each share corners with 2 Li, 2 Pb and 2 P (P–O–P 125 to 139°). Through its 4 O, P3 shares an edge with 1 Pb, and corners with 1 Li, 2 Pb and 2 P (P–O–P 125 to 134°).", "The relaxed crystal is itself among the listed phases, one from the Materials Project, and the Materials Project or the COD lists a sample in its space group.", "No moments survive from a start with parallel spins.", "The band gap is indirect, from a point near k = (0.45, 0.45, 0.31) to the zone-boundary point k = (0, 0, 0.5). The least direct gap lies at a point near k = (0.15, 0.43, 0.53). Here k is in the reciprocal axes of the conventional cell."]}, "run_times": {"relaxation_and_ground_state": ["The learned potential PET-MAD, first guess at the structure, which DFT may not use (28 atoms): 16 s on 4 vCPUs (Intel Xeon).", "r²SCAN single point, 2 runs (28 atoms): 14 s (36 k-points, spin-polarised) and 21 s (120 k-points) on 16 vCPUs (AMD EPYC).", "r²SCAN single point (28 atoms, 3×3×3 k-mesh): 15 s on 4 vCPUs (AMD EPYC).", "r²SCAN relaxation (28 atoms, 36 k-points, 7 steps): 16 s on 16 vCPUs (AMD EPYC).", "r²SCAN single point with band energies, 4 runs (28 atoms, 36 k-points): from 9 s (bands at 15 k-points) to 17 s (bands at 45 k-points) on 16 vCPUs (AMD EPYC), summing to 57 s.", "r²SCAN+SOC single point with band energies, 2 runs (28 atoms, 3×3×3 k-mesh): 19 s (with a search for the band edges over many further k-points) and 29 s (bands at 14 k-points) on 16 vCPUs (AMD EPYC).", "Together these used 44 vCPU-minutes."]}}